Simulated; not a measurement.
{"material": "amorphous Hf₆₅Zr₃₅ oxide", "nominal_atomic_percent": {"Hf": 21.67, "O": 66.67, "Zr": 11.67}, "how_its_cells_were_made": "The learned potential PET-MAD-S 1.6 cooled 6 melts of about 102 atoms (starting temperature 4300 to 4500 K) at 96 to 290 K/ps, with its pressure corrected to DFT's, to 45% of their starting temperature, and then to 300 K in a few ps. VASP, in r²SCAN+rVV10 without spin, then relaxed each glass's atoms and volume at 0 K. Springs kept the hot anions from pairing. So fast a quench leaves more disorder than a real glass has, and the composition may really crystallise or unmix.", "cell": "Number 3 of 6. One cell's values scatter about the glass's.", "atoms_in_the_cell": {"Hf": 22, "O": 68, "Zr": 12}, "structure": {"method": "A learned potential's quench, last relaxed in r²SCAN+rVV10 by our DFT code.", "cubic_cell_side_angstrom": 10.811, "positions_angstrom": {"Hf": [[0.57, 9.76, 0.78], [6.83, 3.12, 7.27], [1.29, 9.59, 4.56], [7.53, 3.19, 3.24], [1.06, 4.6, 9.94], [9.46, 0.99, 5.63], [9.83, 4.27, 6.95], [7.27, 8.71, 5.42], [3.16, 8.0, 10.02], [6.53, 5.53, 5.13], [4.38, 7.89, 7.13], [6.5, 8.85, 10.66], [2.79, 1.37, 9.98], [4.32, 3.22, 5.19], [8.65, 0.69, 8.95], [3.58, 4.18, 2.0], [1.06, 3.53, 4.45], [5.42, 0.03, 8.27], [2.29, 1.18, 2.52], [8.37, 3.87, 10.22], [10.1, 1.94, 1.15], [3.2, 6.72, 4.27]], "O": [[4.71, 4.84, 0.3], [4.9, 7.64, 0.3], [10.54, 10.81, 4.44], [9.99, 6.1, 2.8], [3.34, 8.77, 4.8], [9.04, 5.18, 8.86], [6.94, 5.27, 3.19], [10.8, 8.02, 8.69], [0.23, 2.41, 6.08], [5.55, 3.2, 2.26], [4.51, 5.13, 4.65], [7.15, 7.76, 1.67], [4.88, 9.0, 9.03], [1.31, 7.58, 3.61], [1.57, 10.08, 2.5], [5.56, 7.27, 5.58], [6.93, 1.14, 7.55], [2.42, 0.57, 4.52], [5.35, 9.67, 6.53], [2.54, 8.41, 8.01], [2.47, 3.37, 5.96], [4.5, 1.29, 5.72], [2.0, 5.17, 3.46], [7.52, 5.36, 0.46], [9.63, 0.07, 1.75], [2.13, 9.94, 10.05], [4.87, 3.73, 7.22], [6.5, 3.73, 9.21], [6.12, 9.42, 3.83], [1.26, 1.22, 8.54], [10.6, 4.89, 5.08], [0.52, 8.14, 5.86], [9.77, 10.78, 7.39], [0.74, 4.78, 7.92], [1.2, 1.08, 0.67], [7.15, 1.28, 2.79], [4.83, 0.77, 10.29], [2.91, 6.53, 6.27], [8.04, 6.82, 5.09], [8.16, 7.8, 10.18], [9.99, 6.39, 6.81], [4.89, 6.43, 8.38], [1.55, 10.38, 6.54], [1.92, 7.94, 0.77], [4.28, 0.37, 2.66], [4.11, 6.23, 2.47], [8.82, 2.68, 4.7], [10.25, 8.26, 1.36], [10.49, 3.2, 10.37], [7.76, 8.34, 7.33], [6.64, 10.28, 1.2], [3.42, 2.24, 1.06], [1.97, 4.78, 0.97], [10.58, 5.89, 0.19], [8.85, 2.68, 7.97], [3.09, 2.88, 3.53], [2.37, 6.21, 9.35], [3.68, 1.02, 8.12], [8.32, 1.82, 10.6], [2.8, 3.4, 9.48], [8.83, 3.42, 1.72], [6.37, 3.36, 5.12], [7.89, 10.68, 5.05], [7.14, 10.27, 9.35], [8.93, 8.67, 3.93], [7.8, 4.76, 6.61], [0.56, 2.4, 2.83], [10.19, 10.49, 9.94]], "Zr": [[5.5, 1.28, 1.39], [5.88, 6.15, 1.47], [8.92, 6.8, 1.19], [1.01, 6.45, 1.85], [4.5, 4.62, 9.09], [4.53, 10.41, 4.59], [8.94, 7.22, 8.41], [1.22, 6.8, 7.42], [8.0, 10.19, 2.86], [2.21, 1.45, 6.72], [10.03, 6.98, 4.69], [0.71, 9.98, 8.34]]}}, "density": {"method": "The volume that VASP's r²SCAN+rVV10 gave after the learned potential's quench.", "known_error": "It was 4% from the measured density (root mean square) in 45 oxide glasses and dense films.", "g_per_cm3": 8.03}, "thermal_conductivity": {"method": "Calculated by the harmonic theory of Allen and Feldman, in r²SCAN+rVV10 without spin, by our plane-wave PAW DFT code. That relaxed the cell's atoms again at its volume, to 0.003 eV/Å, and found its force constants by perturbation theory, at 500 eV and Γ. They were interpolated to 4×4×4 wavevectors, with the long-ranged forces of the Born charges. A mode's diffusivity sums its couplings to the others by the heat flux, and we gave that sum's delta function a Gaussian's standard deviation of 1.1 meV, which is four spacings of the lower half of the modes. The modes have Bose–Einstein statistics, and the structure is frozen at every temperature. Anharmonicity, the long free paths of sound waves, any electrons' heat and a film's interfaces are left out.", "known_error": "It usually reads low, and it failed its check on films. For about 55 bulk oxide glasses at room temperature, it gave a median 0.8 of the measured value, and 0.65 to 1.1 for eight in ten. About a quarter of those were measured as diffusivities, which we multiplied by our own heat capacities. For 19 oxide and nitride films the median was 0.8 too, but that range was 0.5 to 1.6, and it predicted the changes between one laboratory's films no better than assuming none. In–Zn and In–Ga–Zn oxides read 0.45 to 0.75, and no oxide of Hf or Zr could be checked. Other temperatures are nearly unchecked, and the cold values can be much lower still, as Si₃N₄'s was at 100 K.", "at_300_k_w_per_m_k": 0.911, "along_x_y_and_z_at_300_k_w_per_m_k": [0.877, 0.924, 0.932], "by_temperature_w_per_m_k": {"100 K": 0.443, "150 K": 0.618, "200 K": 0.749, "250 K": 0.844, "300 K": 0.911, "400 K": 0.996, "500 K": 1.04, "600 K": 1.07}}, "dielectric_response": {"method": "Perturbation theory in r²SCAN+rVV10 by our DFT code, on a shifted 2×2×2 mesh, with the ions' part from the harmonic modes at Γ. One soft mode can dominate that part in a cell.", "known_error": "These weren't themselves checked against measurements. In 356 oxide cells both constants were a median 2% above those of a method in VASP, whose static constant erred by about 25% against measured oxides. That one was 1.6 to 1.8 times too high for five of nine films with much La or Zr, and only 0.4 to 0.6 of the four highest measured constants, those of Nb₂O₅, SrTa₂O₆, LaLuO₃ and a bismuth borate.", "electronic_dielectric_constant": 4.52, "static_dielectric_constant": 22.2, "mean_born_charges_e": {"Hf": 5.06, "O": -2.55, "Zr": 5.16}}, "notes_on_the_results": {"remarks": ["1 of the 6 melts showed Bragg peaks at first, and ended amorphous only when cooled again, faster."]}, "run_times": ["r²SCAN+rVV10 relaxation, perturbation theory with a field and Allen–Feldman sums in our DFT code (102 atoms): 812 s on 16 vCPUs (AMD EPYC)."]}